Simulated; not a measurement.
{"formula": "LiNbO3", "space_group": "R-3", "property": "point defect", "of": {"defect": "N on O's site"}, "method": {"name": "r²SCAN supercell at one k-point, searched from several starting structures in PBEsol, relaxed in VASP, given its energies by single points in our DFT code, corrected for its size, and set against HSE06's band edges", "program": "VASP 6.6.1 for the supercells' structures, with our DFT code for their energies, our DFT code for the band edges and the permittivity, and pydefect 0.10.1 for the correction", "known_error": "Twenty-four acceptors' levels were 0.26 eV from measured ones on average, and mostly too deep; formation energies were 0.5 eV off for Schottky and Frenkel pairs, nearly all in halides, and a like calculation of neutral oxygen vacancies was 0.8 eV off. All those tests but the oxygen vacancies' had VASP's energies for the supercells, and not our DFT code's. The cells weren't relaxed again in our DFT code, which would usually change the energies only slightly. A capture's relaxation and emission peak are more sensitive to that."}, "notes": ["Charges from +3 to −1 were calculated, in a supercell of 80 atoms whose images lie 10.4 Å apart. There, at one mean-value k-point, away from Γ, VASP relaxed 20 defect structures with PBEsol, and then, with r²SCAN, the best at each charge that the defect held. A relaxation stops, often at its first step in the second functional, once it is predicted to gain under 4 meV more in the first or 8 meV in the second, and that gain is counted. One that runs out of steps may have up to 50 meV left. The size correction (after Kumagai and Oba) uses a static permittivity of 11 to 27 by axis.", "The remaining notes are on the crystal's structure and ground state.", "A real form can lie above another if it is made at high pressure or temperature. DFT can also misrank two forms, as r²SCAN puts rutile above anatase, and hcp Co above bcc.", "In a wide-gap oxide of Ti, V, Nb, Ta, Mo or W, the gap in r²SCAN is typically 0 to 15% below the measured edge of absorption, by our tests."], "structure": {"cell": {"a": 5.209, "c": 14.218}, "sites": [["Li", "6c", 0, 0, 0.1432], ["Nb", "6c", 0, 0, 0.3562], ["O", "18f", 0.0289, 0.3173, 0.2556]], "relaxed_in": "r²SCAN", "starting_structure": "a measured one from the Crystallography Open Database"}, "values": {"host_band_gap_eV": 5.5, "stable_charges": [3, -1], "further_charges_may_be_stable": true, "transition_levels": [{"charges": "+3/-1", "above_valence_band_eV": 2.47, "below_conduction_band_eV": 3.03}], "formation_energy_with_fermi_level_at_valence_band_top_eV": {"+3": null, "+2": null, "+1": null, "0": 2.98, "-1": 5.15}, "formation_energy_with_fermi_level_in_mid_gap_eV": 2.4, "growth_for_these_energies": {"favours_the_defect": "most", "chemical_potentials_from_elements_at_0_K_eV": {"N": -1.03, "O": -3.42}, "in_equilibrium_with": ["N₂ gas at 1000 K and 1 bar", "solid Li₃NbO₄ from the Materials Project", "solid LiNb₃O₈ from the Materials Project", "solid LiNbO₂ from the Materials Project"]}, "unpaired_electrons": {"+3": null, "-1": 0}, "capture_of_a_carrier": {"charge_before": 0, "captures": "electron", "zero_phonon_line_eV": 3.33, "relaxation_energy_eV": 1.3, "mean_phonon_energy_meV": 67, "huang_rhys_factor": null, "classical_barrier_to_nonradiative_capture_eV": null, "emission_peak_if_radiative_eV": 2.03, "emission_width_at_300_K_eV": 0.75}}, "ground_state": {"method": "r²SCAN", "program": "our DFT code", "energy_above_hull_meV_per_atom": 31, "magnetic_order": "none"}, "notes_on_the_results": {"notes": ["Aligned by the mean electrostatic potential, HSE06's valence-band top lies 0.72 eV below r²SCAN's, and its conduction-band bottom 0.42 eV above r²SCAN's, whose gap is 4.36 eV with the supercell's settings. Unless it is said below, a deep level stays put while those edges move, so its depth changes by that edge's shift.", "The formation energies and levels are from single points in our DFT code with r²SCAN, at the same k-point, on the structures that VASP relaxed: the perfect cell's and the defect's at charges of +3, +2, +1, 0 and −1. The elements' energies are our DFT code's too, as the chemical potentials are. The structures, the spins, the orbitals that decide which states count and the relaxation that follows a capture are VASP's. So are r²SCAN's own gap and band edges above, and the energy by which the perfect crystal traps a carrier, which therefore compares only roughly with the energies here.", "The level (+3/−1) takes more than one electron at once, but a charge between may be stable, so a negative U isn't shown.", "At a charge of −1, it has 2 Nb at 1.87 to 2.02 Å and 2 Li at 2.13 to 2.18 Å, where O had 2 Nb at 1.88 to 2.13 Å and 2 Li at 2.14 to 2.25 Å. At a charge of +3, with two unpaired electrons and 86% of the atoms' spin on one N and one O, it has 1 O at 1.25 Å and 1 Li at 2.33 Å, where O had 2 Nb at 1.88 to 2.13 Å and 2 Li at 2.14 to 2.25 Å (of which 1 Li is now 2.71 Å away and 2 Nb are now 2.28 to 2.91 Å away), and lies 0.9 Å off the site, and one O atom has moved 0.9 Å towards the defect's site.", "At a charge of +1 it or the atoms near it can rearrange, but the best such structure that was found didn't come out stable: it has 1 O at 1.44 Å, 2 Nb at 2.05 to 2.11 Å and 1 Li at 2.08 Å, where O had 2 Nb at 1.88 to 2.13 Å and 2 Li at 2.14 to 2.25 Å (of which 1 Li is now 3.47 Å away), and lies 1.1 Å off the site.", "These energies put the crystal 4 meV per atom above its competing phases of other formulas, which is within the functional's error, so it is taken as level with them, which narrows the chemical potentials' range or fixes them.", "At a charge of 0 the defect can capture an electron from the conduction-band bottom, which frees 3.33 eV. The atoms then move, by 2.3 amu^½ Å in mass-weighted distance, and give 1.30 eV to phonons, so the emission peaks at 2.03 eV. Of that relaxation, 0.41 eV is the correction for the cell's size, mostly for the ions' polarisation beyond it. The motion and its forces are only those within the cell. By the forces that set off that motion, the phonons' mean energy is 67 meV. That makes the band 0.70 eV wide at half its height in the cold, and 0.75 eV at 300 K. The classical barrier to capture and the Huang–Rhys factor are too sensitive to the small forces that were left on the initial structure to be given. Any error in HSE06's gap passes into these energies. This capture is at the level (0/−1), 2.17 eV above the valence-band top and 3.33 eV below the conduction-band bottom. That isn't among the levels above, since the state at a charge of 0 misses being stable by 0.31 eV where it comes nearest. In that state, with one unpaired electron and 69% of the atoms' spin on one N, it has 2 Nb at 2.01 to 2.14 Å and 2 Li at 2.22 to 2.25 Å, where O had 2 Nb at 1.88 to 2.13 Å and 2 Li at 2.14 to 2.25 Å. Stiff modes rule the phonons' mean energy, so a Huang–Rhys factor made from it would be a lower bound. The electron is taken from its band's edge, though by this method it first traps itself in this crystal, by 0.84 eV, which would lower the zero-phonon line by as much. In our tests in GaN, this method's emission peaks were 0.15 to 0.9 eV too low.", "N₂ and O₂ are taken as no richer than at 1000 K and 1 bar, and all else is at 0 K. With the Fermi level near enough to the valence-band top, or less than 0.35 eV below the conduction-band bottom, its energy is below zero, so it would form until it had pushed the Fermi level back.", "No charge more positive than +3 was calculated, though it may reach one, so a level may be missing, and the formation energy too high. Each charge's spin was chosen at a k-point that splits degenerate levels, and in PBEsol unless another came close there, so a higher one may be the true one. Only the nearest neighbours are listed, so longer bonds may be left out. In such a compound of Nb, HSE06's gap may be too wide as well as too narrow, and the levels' depths err with it. The edges' error also passes into the formation energies of charged states, and of those with a shallow or localised carrier.", "With two or more holes, this defect may have a lower structure than the search found, since the atoms around it can then bond or move in more ways than were tried. So the values that this is likeliest to change aren't given, and the others are for the structures that were found.", "The remaining notes are on the crystal's structure and ground state.", "The crystal lies 31 meV per atom above another structure of this formula, a measured one (COD 2101175) in space group R3c."]}, "run_times": {"this_property": ["Our DFT code, r²SCAN single point, 7 runs: from 4 s (10 atoms, 98 k-points) to 65 s (80 atoms, 1 k-point, spin-polarised, charged cell) on 4 vCPUs, summing to 5.0 min.", "Our DFT code, HSE06 single point with band energies (10 atoms, 4×4×4 k-mesh, bands at 3 k-points): 20 s on 16 vCPUs (AMD EPYC).", "Our DFT code, r²SCAN single point with band energies (10 atoms, 196 k-points, bands at 4 k-points): 6 s on 4 vCPUs (AMD EPYC).", "Our DFT code, r²SCAN DFPT Γ-point phonons, permittivity and Born charges with their ground state (10 atoms, 98 k-points, further k-points of its own for the field's response): 13 s on 16 vCPUs (AMD EPYC).", "pydefect, finite-size charge corrections, 23 runs: 2 to 3 s each on 4 vCPUs, summing to 52 s.", "Its runs, timed or not, include those on the perfect crystal, and any on an element, but not those behind its hull of competing phases."]}}